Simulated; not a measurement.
{"subject": "A step of wet etching: the Si–H bond of SiF₃–H, attacked in water by HF₂⁻, with 3 further water molecules", "context": "The molecule can be a dissolved product of etching. The etchant is met in buffered and dilute HF. Clusters and etchants are crossed systematically, so this needn't be a workable etch, and one step's rate isn't a film's etch rate.", "cluster_smiles": "F[Si:1](F)(F)[H:2]", "etchant_smiles": "[F-:3].F", "numbered_atoms": "1 is the centre, 2 leaves it, and 3 or an atom like it attacks. Protons on N, O, S and halogens are free to move, so the names are of the starting forms.", "total_charge": -1, "method": {"search": "A learned potential (OrbMol-v2), with a correction for the solvent that we fitted to DFT, searched at random for the complexes, intermediates and saddles, with protons passing directly or by way of the other molecules. It kept only paths on which the named etchant breaks the named bond, though a water may bind the centre too, and which leave the cluster's other bonds whole. So an attack by another of the molecules, on another bond or on a capping group may be faster. Most of that search ran on a quicker network that we taught to copy the potential, which then refined the lowest. All structures are closed shells, so no path by way of radicals, or of the solid's own electrons and holes, was searched.", "structures_and_vibrations": "B3LYP-D4 in PySCF, in a C-PCM continuum of water with SMD's radii (but at least 2 Å for metals), then converged the lowest candidates, followed each saddle downhill to both its ends by relaxations in short steps, and gave the vibrations, by differences of its forces. Its basis is def2-SVP on H to F, and def2-TZVP on heavier atoms without the main groups' f functions, with diffuse functions on N, chalcogens and halogens. Every structure, vibration and energy here is from DFT or beyond. ", "energies": "Final energies are single points by PySCF, in the def2-TZVPD basis with density fitting, in SMD's continuum of water at 25 °C, with SMD18's radii for Br and I and at least 2 Å for each metal. Elements past Kr have def2's scalar-relativistic core potentials, and there is no other relativity, no spin–orbit coupling and no counterpoise correction. The second continuum is C-PCM, with 1.2 times the van der Waals radii (1.32 Å for H, and at least 2.4 Å for metals) and no surface tensions. The values in a vacuum are on the same structures. There most ions with two or more negative charges don't bind their last electrons, which only the basis holds in. CCSD(T) is a composite estimate of its basis limit in a vacuum, with ωB97M-V's solvation energy added: Hartree–Fock in quadruple zeta, MP2's correlation extrapolated from triple and quadruple zeta (both by PySCF), and Psi4's DLPNO-CCSD(T) less its local MP2 in triple zeta, with its normal cut-offs, but for a tight one on pairs and looser ones on triples. The bases are jun-cc-pV(n+d)Z for H, B to F and Al to Cl, cc-pwCVnZ for the d block, and aug-cc-pwCVnZ less its highest diffuse shell for the heavier p block, with core potentials from Cu on. The d block's outer cores and the heavier p block's d shells are correlated, and other cores are frozen. On 14 small reactions of ours, the local approximation was 0.014 eV (0.6% of their mean size) from canonical CCSD(T) on average, and at most 0.04 eV (3%), and bound every complex a little too weakly.", "charges_and_bond_orders": "Charges, Wiberg's bond orders (both in intrinsic atomic orbitals) and frontier levels are ωB97M-V's in SMD. Atoms are numbered by their lines in that point's own structure, and angles are in degrees.", "free_energies": "A free energy adds to each method's energy the zero-point and thermal terms of a rigid rotor and harmonic oscillator, with Grimme's free-rotor entropy for soft modes, at 1 mol/L. Each state is the lowest arrangement that was found for it, with no symmetry number or entropy of conformers, so values are for one bond. Changes of conformer and of hydrogen bonds, the moves of protons away from an intermediate's centre or within the reactants' and products' complexes, and a metal's uptake of water are all taken to be fast.", "barriers_and_rates": "The barrier is the largest rise in free energy along the path, from the separate reactants, their complex, or any intermediate that is reached before that rise's top. B3LYP-D4, with estimated thermal terms, judges which minima off the path are so reached. But where such a minimum seemed deep enough to raise the barrier, and its way in lay within about 30 kJ/mol of that top, ωB97M-V at 25 °C settles it for all methods. Every method's barrier is along the path that is lowest by ωB97M-V, which needn't be its own lowest. Rates are Eyring's, with no tunnelling or recrossing. The continuum is that of pure water at 25 °C at every temperature, which is a rough stand-in for a hot or concentrated bath, and its own entropy is counted in the energy. Bringing molecules together costs a gas's entropy here, so a barrier from the separate reactants probably grows too fast with temperature, by roughly 15 kJ/mol in 100 K, and these rates give no reliable activation energy."}, "known_errors": "These calculations missed their check against measurements, in every method. On 31 measured rates of molecules in water, ωB97M-V's barriers are 13 kJ/mol (17%) off on average, which is over a hundredfold in rate. It orders 49 of 53 clearly different pairs of molecules' rates rightly, but its differences are about as far off as the measured ones are large. Against 19 etch rates of Si, Ge and their compounds, each taken as one site's barrier, it's 27 kJ/mol (30%) off, and orders only 16 of 21 clear pairs rightly, so it doesn't predict selectivities. Its 22 activation energies are 30 kJ/mol (51%) too low on average. No molecule tested an oxidation, fluoride's attack on Si, or any bond of Si or Ge but Si–O, and nothing tested HfO₂, ZrO₂, a low-k film or any III–V compound but AlN. For Si–Si and Si–H bonds, ωB97M-V's barriers are 4 kJ/mol (5%) off on average against five etch rates of silicon, in baths with no oxidant. In our own tests, three new searches in place of the one, with an earlier and less thorough way of following them up, moved 102 barriers by 4 kJ/mol (6%) on average, 13 of them by over 10, and by at most 26. Converging and vibrating the structures again in a triple-zeta basis on every atom moved 21 smaller cases' barriers by 1.2 kJ/mol (1.4%) on average, and by at most 4. The forces leave out the grid's response. Adding it, on a finer grid, moved 34 structures' free energies by 0.3 kJ/mol on average (0.4% of a typical barrier), and by at most 3.", "separate_reactants": {"about": "The zero of every level is the cluster alone at 1 mol/L, and the etchant together with its waters at 1 mol/L, each in the continuum. The etchant's waters are arranged as in a further search, for forms with fewer hydrogen bonds, whose softer vibrations lower the free energy. ", "cluster": {"centre": "Si2", "centre's_charge": 1.9, "centre's_neighbours": [{"atoms": "Si2–H5", "group": "H, which leaves", "length_ang": 1.453, "bond_order": 0.87, "charge": -0.18}, {"atoms": "Si2–F1", "group": "F", "length_ang": 1.59, "bond_order": 0.66, "charge": -0.57, "hydrogen_bonds_accepted": 0, "angle_from_the_leaving_atom": 112}, {"atoms": "Si2–F3", "group": "F", "length_ang": 1.59, "bond_order": 0.66, "charge": -0.57, "hydrogen_bonds_accepted": 0, "angle_from_the_leaving_atom": 112}, {"atoms": "Si2–F4", "group": "F", "length_ang": 1.59, "bond_order": 0.66, "charge": -0.57, "hydrogen_bonds_accepted": 0, "angle_from_the_leaving_atom": 112}], "highest_filled_eV": -13.462, "lowest_empty_eV": 1.014}, "etchant_with_its_waters": {"molecules": "HF₂⁻ + 3 H₂O", "highest_filled_eV": -11.33, "imaginary_modes_counted_as_real_per_cm": ["52i"]}}, "mechanism": "associative: the centre takes a new group, and the bond breaks afterwards", "lowest_path_found": [{"point": "the reactants' complex", "molecules": "SiHF₃ + HF₂⁻ + 3 H₂O", "free_energy_at_25_C_kJ_per_mol": {"ωB97M-V": 39.4, "PBE0-D3(BJ)": 38.9, "r²SCAN-D4": 32.8, "LC-ωPBE-D3(BJ)": 42.7, "CCSD(T)": 44.5, "ωB97M-V in C-PCM": 39.6}, "energy_without_thermal_terms_by_ωB97M-V_kJ_per_mol": -19.4, "centre": "Si2", "centre's_charge": 1.88, "centre's_neighbours": [{"atoms": "Si2–H5", "group": "H, which leaves", "length_ang": 1.455, "bond_order": 0.87, "charge": -0.18}, {"atoms": "Si2–F1", "group": "F", "length_ang": 1.589, "bond_order": 0.66, "charge": -0.57, "hydrogen_bonds_accepted": 0, "angle_from_the_leaving_atom": 111}, {"atoms": "Si2–F3", "group": "F", "length_ang": 1.589, "bond_order": 0.66, "charge": -0.57, "hydrogen_bonds_accepted": 0, "angle_from_the_leaving_atom": 111}, {"atoms": "Si2–F4", "group": "F", "length_ang": 1.588, "bond_order": 0.66, "charge": -0.57, "hydrogen_bonds_accepted": 0, "angle_from_the_leaving_atom": 111}]}, {"point": "held point 1", "what": "No lower saddle was found for this part, in which Si2–F6 forms. In its place this is the structure relaxed with Si2–F6 held apart, from which DFT falls to the bonded side when it's let go.", "force_left_on_that_bond_eV_per_ang": 0.09, "free_energy_at_25_C_kJ_per_mol": {"ωB97M-V": 38.4, "PBE0-D3(BJ)": 36.9, "r²SCAN-D4": 32.7, "LC-ωPBE-D3(BJ)": 40.5, "CCSD(T)": 43.0, "ωB97M-V in C-PCM": 38.1}, "energy_without_thermal_terms_by_ωB97M-V_kJ_per_mol": -21.7, "note": "By ωB97M-V, with the thermal terms, it lies under a neighbouring minimum, and so is no barrier from that side.", "centre": "Si2", "centre's_charge": 1.88, "centre's_neighbours": [{"atoms": "Si2–H5", "group": "H, which leaves", "length_ang": 1.451, "bond_order": 0.87, "charge": -0.18}, {"atoms": "Si2–F1", "group": "F", "length_ang": 1.594, "bond_order": 0.65, "charge": -0.57, "hydrogen_bonds_accepted": 0, "angle_from_the_leaving_atom": 111}, {"atoms": "Si2–F3", "group": "F", "length_ang": 1.59, "bond_order": 0.66, "charge": -0.57, "hydrogen_bonds_accepted": 0, "angle_from_the_leaving_atom": 113}, {"atoms": "Si2–F4", "group": "F", "length_ang": 1.589, "bond_order": 0.66, "charge": -0.57, "hydrogen_bonds_accepted": 0, "angle_from_the_leaving_atom": 113}, {"atoms": "Si2–F6", "group": "F", "length_ang": 3.277, "bond_order": 0, "charge": -0.63, "hydrogen_bonds_accepted": 2, "angle_from_the_leaving_atom": 64}]}, {"point": "intermediate 1", "what": "an adduct", "molecules": "SiHF₄⁻ + HF + 3 H₂O", "free_energy_at_25_C_kJ_per_mol": {"ωB97M-V": -13.7, "PBE0-D3(BJ)": -12.7, "r²SCAN-D4": -20.5, "LC-ωPBE-D3(BJ)": -8.4, "CCSD(T)": -5.6, "ωB97M-V in C-PCM": -15.6}, "energy_without_thermal_terms_by_ωB97M-V_kJ_per_mol": -86.1, "centre": "Si2", "centre's_charge": 1.81, "centre's_neighbours": [{"atoms": "Si2–H5", "group": "H, which leaves", "length_ang": 1.471, "bond_order": 0.83, "charge": -0.24}, {"atoms": "Si2–F1", "group": "F", "length_ang": 1.648, "bond_order": 0.58, "charge": -0.59, "hydrogen_bonds_accepted": 1, "angle_from_the_leaving_atom": 123}, {"atoms": "Si2–F3", "group": "F", "length_ang": 1.638, "bond_order": 0.6, "charge": -0.6, "hydrogen_bonds_accepted": 0, "angle_from_the_leaving_atom": 123}, {"atoms": "Si2–F4", "group": "F", "length_ang": 1.695, "bond_order": 0.52, "charge": -0.66, "hydrogen_bonds_accepted": 0, "angle_from_the_leaving_atom": 91}, {"atoms": "Si2–F7", "group": "F", "length_ang": 1.733, "bond_order": 0.47, "charge": -0.63, "hydrogen_bonds_accepted": 1, "angle_from_the_leaving_atom": 89}], "imaginary_modes_counted_as_real_per_cm": ["17i"]}, {"point": "saddle 1", "what": "Between the two ends of its descents, Si2–F7 forms, H11 moves from O8 to O9 and H14 moves from F7 to O8.", "unstable_mode_per_cm": "109i", "that_mode_mostly_changes": ["Si2–F7", "O8–H14"], "free_energy_at_25_C_kJ_per_mol": {"ωB97M-V": 5.1, "PBE0-D3(BJ)": 11.3, "r²SCAN-D4": -1.5, "LC-ωPBE-D3(BJ)": 12.4, "CCSD(T)": 18.9, "ωB97M-V in C-PCM": 3.4}, "energy_without_thermal_terms_by_ωB97M-V_kJ_per_mol": -68.7, "centre": "Si2", "centre's_charge": 1.78, "centre's_neighbours": [{"atoms": "Si2–H5", "group": "H, which leaves", "length_ang": 1.479, "bond_order": 0.8, "charge": -0.29}, {"atoms": "Si2–F1", "group": "F", "length_ang": 1.696, "bond_order": 0.51, "charge": -0.66, "hydrogen_bonds_accepted": 0, "angle_from_the_leaving_atom": 91}, {"atoms": "Si2–F3", "group": "F", "length_ang": 1.729, "bond_order": 0.47, "charge": -0.62, "hydrogen_bonds_accepted": 1, "angle_from_the_leaving_atom": 89}, {"atoms": "Si2–F4", "group": "F", "length_ang": 1.661, "bond_order": 0.55, "charge": -0.64, "hydrogen_bonds_accepted": 0, "angle_from_the_leaving_atom": 102}, {"atoms": "Si2–F6", "group": "F", "length_ang": 1.671, "bond_order": 0.55, "charge": -0.63, "hydrogen_bonds_accepted": 0, "angle_from_the_leaving_atom": 160}, {"atoms": "Si2–F7", "group": "FH", "length_ang": 2.267, "bond_order": 0.18, "charge": -0.54, "hydrogen_bonds_accepted": 0, "angle_from_the_leaving_atom": 79}], "other_changing_bonds": [{"atoms": "F7–H14", "length_ang": 1.072, "bond_order": 0.48}, {"atoms": "O8–H14", "length_ang": 1.298, "bond_order": 0.34}]}, {"point": "intermediate 2", "what": "an adduct", "molecules": "SiHF₅²⁻ + H₃O⁺ + 2 H₂O", "free_energy_at_25_C_kJ_per_mol": {"ωB97M-V": -5.5, "PBE0-D3(BJ)": 0.8, "r²SCAN-D4": -15.1, "LC-ωPBE-D3(BJ)": 1.9, "CCSD(T)": 10.5, "ωB97M-V in C-PCM": 1.6}, "energy_without_thermal_terms_by_ωB97M-V_kJ_per_mol": -94.0, "centre": "Si2", "centre's_charge": 1.76, "centre's_neighbours": [{"atoms": "Si2–H5", "group": "H, which leaves", "length_ang": 1.499, "bond_order": 0.77, "charge": -0.33}, {"atoms": "Si2–F1", "group": "F", "length_ang": 1.713, "bond_order": 0.49, "charge": -0.67, "hydrogen_bonds_accepted": 0, "angle_from_the_leaving_atom": 93}, {"atoms": "Si2–F3", "group": "F", "length_ang": 1.709, "bond_order": 0.49, "charge": -0.67, "hydrogen_bonds_accepted": 0, "angle_from_the_leaving_atom": 93}, {"atoms": "Si2–F4", "group": "F", "length_ang": 1.757, "bond_order": 0.45, "charge": -0.63, "hydrogen_bonds_accepted": 1, "angle_from_the_leaving_atom": 91}, {"atoms": "Si2–F6", "group": "F", "length_ang": 1.79, "bond_order": 0.42, "charge": -0.61, "hydrogen_bonds_accepted": 1, "angle_from_the_leaving_atom": 90}, {"atoms": "Si2–F7", "group": "F", "length_ang": 1.737, "bond_order": 0.47, "charge": -0.61, "hydrogen_bonds_accepted": 1, "angle_from_the_leaving_atom": 177}], "imaginary_modes_counted_as_real_per_cm": ["32i"]}, {"point": "saddle 2", "what": "Between the two ends of its descents, Si2–H5 breaks and H13 moves from O8 to H5.", "unstable_mode_per_cm": "573i", "that_mode_mostly_changes": ["O8–H13", "H5–H13"], "free_energy_at_25_C_kJ_per_mol": {"ωB97M-V": 10.3, "PBE0-D3(BJ)": 10.5, "r²SCAN-D4": -12.9, "LC-ωPBE-D3(BJ)": 17.6, "CCSD(T)": 22.1, "ωB97M-V in C-PCM": 10.9}, "energy_without_thermal_terms_by_ωB97M-V_kJ_per_mol": -66.7, "centre": "Si2", "centre's_charge": 1.96, "centre's_neighbours": [{"atoms": "Si2–H5", "group": "H₂, which leaves", "length_ang": 1.687, "bond_order": 0.33, "charge": -0.23}, {"atoms": "Si2–F1", "group": "F", "length_ang": 1.685, "bond_order": 0.52, "charge": -0.65, "hydrogen_bonds_accepted": 0, "angle_from_the_leaving_atom": 83}, {"atoms": "Si2–F3", "group": "F", "length_ang": 1.707, "bond_order": 0.49, "charge": -0.62, "hydrogen_bonds_accepted": 1, "angle_from_the_leaving_atom": 88}, {"atoms": "Si2–F4", "group": "F", "length_ang": 1.705, "bond_order": 0.49, "charge": -0.62, "hydrogen_bonds_accepted": 1, "angle_from_the_leaving_atom": 89}, {"atoms": "Si2–F6", "group": "F", "length_ang": 1.685, "bond_order": 0.52, "charge": -0.65, "hydrogen_bonds_accepted": 0, "angle_from_the_leaving_atom": 84}, {"atoms": "Si2–F7", "group": "F", "length_ang": 1.666, "bond_order": 0.55, "charge": -0.63, "hydrogen_bonds_accepted": 0, "angle_from_the_leaving_atom": 177}], "other_changing_bonds": [{"atoms": "H5–H13", "length_ang": 0.93, "bond_order": 0.48}, {"atoms": "O8–H13", "length_ang": 1.334, "bond_order": 0.33}]}, {"point": "the products' complex", "molecules": "SiH₂OF₅⁻ + H₂ + 2 H₂O", "free_energy_at_25_C_kJ_per_mol": {"ωB97M-V": -131.0, "PBE0-D3(BJ)": -111.7, "r²SCAN-D4": -138.0, "LC-ωPBE-D3(BJ)": -119.6, "CCSD(T)": -124.7, "ωB97M-V in C-PCM": -136.2}, "energy_without_thermal_terms_by_ωB97M-V_kJ_per_mol": -186.6, "centre": "Si2", "centre's_charge": 2.02, "centre's_neighbours": [{"atoms": "Si2–H5", "group": "H₂, which leaves", "length_ang": 3.799, "bond_order": 0, "charge": -0.0}, {"atoms": "Si2–F1", "group": "F", "length_ang": 1.686, "bond_order": 0.52, "charge": -0.65, "hydrogen_bonds_accepted": 0}, {"atoms": "Si2–F3", "group": "F", "length_ang": 1.719, "bond_order": 0.48, "charge": -0.62, "hydrogen_bonds_accepted": 1}, {"atoms": "Si2–F4", "group": "F", "length_ang": 1.677, "bond_order": 0.54, "charge": -0.64, "hydrogen_bonds_accepted": 0}, {"atoms": "Si2–F6", "group": "F", "length_ang": 1.687, "bond_order": 0.52, "charge": -0.65, "hydrogen_bonds_accepted": 0}, {"atoms": "Si2–F7", "group": "F", "length_ang": 1.684, "bond_order": 0.52, "charge": -0.65, "hydrogen_bonds_accepted": 0}, {"atoms": "Si2–O9", "group": "OH₂", "length_ang": 1.914, "bond_order": 0.38, "charge": -0.7, "hydrogen_bonds_accepted": 0}], "imaginary_modes_counted_as_real_per_cm": ["37i"]}], "barrier": {"at_25_C_kJ_per_mol": {"ωB97M-V": 39.4, "PBE0-D3(BJ)": 38.9, "r²SCAN-D4": 32.8, "LC-ωPBE-D3(BJ)": 42.7, "CCSD(T)": 44.5, "ωB97M-V in C-PCM": 39.6}, "range_over_the_methods_kJ_per_mol": 11.7, "that_range_as_percent_of_ωB97M-V's_barrier": 30, "by_ωB97M-V_it_runs": "from the separate reactants to the reactants' complex", "its_parts_by_ωB97M-V_kJ_per_mol": {"energy_in_a_vacuum": -14.6, "the_continuum": -4.8, "zero_point_energy": 5.5, "thermal_enthalpy": -0.6, "minus_T_times_entropy": 53.9}, "the_same_rise_by_the_structures'_B3LYP-D4_kJ_per_mol": 39.5}, "rates": [{"celsius": 25, "barrier_by_ωB97M-V_kJ_per_mol": 39.4, "log10_of_the_rate_per_second_with_1_mol_per_L_of_etchant": {"ωB97M-V": 5.9, "PBE0-D3(BJ)": 6.0, "r²SCAN-D4": 7.0, "LC-ωPBE-D3(BJ)": 5.3, "CCSD(T)": 5.0, "ωB97M-V in C-PCM": 5.8}}, {"celsius": 80, "barrier_by_ωB97M-V_kJ_per_mol": 49.5, "log10_of_the_rate_per_second_with_1_mol_per_L_of_etchant": {"ωB97M-V": 5.5, "PBE0-D3(BJ)": 5.6, "r²SCAN-D4": 6.5, "LC-ωPBE-D3(BJ)": 5.1, "CCSD(T)": 4.8, "ωB97M-V in C-PCM": 5.5}}], "another_path": {"mechanism": "associative: the centre takes a new group, and the bond breaks afterwards", "points": ["the reactants' complex", {"point": "held point 2", "what": "No lower saddle was found for this part, in which Si2–O9 forms. In its place this is the structure relaxed with Si2–O9 held apart, from which DFT falls to the bonded side when it's let go.", "force_left_on_that_bond_eV_per_ang": 0.06, "free_energy_at_25_C_kJ_per_mol": {"ωB97M-V": 36.9, "PBE0-D3(BJ)": 35.0, "r²SCAN-D4": 31.8, "LC-ωPBE-D3(BJ)": 38.5, "CCSD(T)": 41.8, "ωB97M-V in C-PCM": 34.8}, "energy_without_thermal_terms_by_ωB97M-V_kJ_per_mol": -20.4, "note": "By ωB97M-V, with the thermal terms, it lies under a neighbouring minimum, and so is no barrier from that side.", "centre": "Si2", "centre's_charge": 1.87, "centre's_neighbours": [{"atoms": "Si2–H5", "group": "H, which leaves", "length_ang": 1.45, "bond_order": 0.87, "charge": -0.18}, {"atoms": "Si2–F1", "group": "F", "length_ang": 1.594, "bond_order": 0.66, "charge": -0.57, "hydrogen_bonds_accepted": 0, "angle_from_the_leaving_atom": 111}, {"atoms": "Si2–F3", "group": "F", "length_ang": 1.59, "bond_order": 0.66, "charge": -0.57, "hydrogen_bonds_accepted": 0, "angle_from_the_leaving_atom": 113}, {"atoms": "Si2–F4", "group": "F", "length_ang": 1.591, "bond_order": 0.66, "charge": -0.57, "hydrogen_bonds_accepted": 0, "angle_from_the_leaving_atom": 113}, {"atoms": "Si2–O9", "group": "OH₂", "length_ang": 3.368, "bond_order": 0.03, "charge": -0.86, "hydrogen_bonds_accepted": 0, "angle_from_the_leaving_atom": 67}]}, {"point": "intermediate 3", "what": "an adduct", "molecules": "SiH₃OF₃ + HF₂⁻ + 2 H₂O", "free_energy_at_25_C_kJ_per_mol": {"ωB97M-V": 11.4, "PBE0-D3(BJ)": 5.8, "r²SCAN-D4": -0.2, "LC-ωPBE-D3(BJ)": 8.9, "CCSD(T)": 22.7, "ωB97M-V in C-PCM": 3.8}, "energy_without_thermal_terms_by_ωB97M-V_kJ_per_mol": -54.7, "centre": "Si2", "centre's_charge": 1.8, "centre's_neighbours": [{"atoms": "Si2–H5", "group": "H, which leaves", "length_ang": 1.473, "bond_order": 0.83, "charge": -0.25}, {"atoms": "Si2–F1", "group": "F", "length_ang": 1.698, "bond_order": 0.5, "charge": -0.66, "hydrogen_bonds_accepted": 0, "angle_from_the_leaving_atom": 91}, {"atoms": "Si2–F3", "group": "F", "length_ang": 1.696, "bond_order": 0.5, "charge": -0.66, "hydrogen_bonds_accepted": 0, "angle_from_the_leaving_atom": 92}, {"atoms": "Si2–F4", "group": "F", "length_ang": 1.641, "bond_order": 0.6, "charge": -0.61, "hydrogen_bonds_accepted": 0, "angle_from_the_leaving_atom": 120}, {"atoms": "Si2–O9", "group": "OH₂", "length_ang": 1.724, "bond_order": 0.58, "charge": -0.75, "hydrogen_bonds_accepted": 0, "angle_from_the_leaving_atom": 124}], "imaginary_modes_counted_as_real_per_cm": ["15i"]}, {"point": "saddle 3", "what": "Between the two ends of its descents, Si2–F7 forms and H12 moves from F7 to F6.", "unstable_mode_per_cm": "77i", "that_mode_mostly_changes": ["Si2–F7"], "free_energy_at_25_C_kJ_per_mol": {"ωB97M-V": 30.9, "PBE0-D3(BJ)": 34.2, "r²SCAN-D4": 21.2, "LC-ωPBE-D3(BJ)": 35.9, "CCSD(T)": 45.5, "ωB97M-V in C-PCM": 26.6}, "energy_without_thermal_terms_by_ωB97M-V_kJ_per_mol": -46.6, "centre": "Si2", "centre's_charge": 1.77, "centre's_neighbours": [{"atoms": "Si2–H5", "group": "H, which leaves", "length_ang": 1.467, "bond_order": 0.82, "charge": -0.25}, {"atoms": "Si2–F1", "group": "F", "length_ang": 1.642, "bond_order": 0.58, "charge": -0.61, "hydrogen_bonds_accepted": 0, "angle_from_the_leaving_atom": 149}, {"atoms": "Si2–F3", "group": "F", "length_ang": 1.636, "bond_order": 0.58, "charge": -0.61, "hydrogen_bonds_accepted": 0, "angle_from_the_leaving_atom": 108}, {"atoms": "Si2–F4", "group": "F", "length_ang": 1.675, "bond_order": 0.54, "charge": -0.64, "hydrogen_bonds_accepted": 0, "angle_from_the_leaving_atom": 92}, {"atoms": "Si2–F7", "group": "F", "length_ang": 2.654, "bond_order": 0.09, "charge": -0.62, "hydrogen_bonds_accepted": 2, "angle_from_the_leaving_atom": 72}, {"atoms": "Si2–O8", "group": "OH₂", "length_ang": 1.894, "bond_order": 0.42, "charge": -0.72, "hydrogen_bonds_accepted": 0, "angle_from_the_leaving_atom": 86}], "other_changing_bonds": [{"atoms": "F6–H12", "length_ang": 1.096, "bond_order": 0.45}, {"atoms": "F7–H12", "length_ang": 1.198, "bond_order": 0.36}]}, {"point": "intermediate 4", "what": "an adduct", "molecules": "SiH₃OF₄⁻ + HF + 2 H₂O", "free_energy_at_25_C_kJ_per_mol": {"ωB97M-V": -1.0, "PBE0-D3(BJ)": 5.2, "r²SCAN-D4": -8.5, "LC-ωPBE-D3(BJ)": 5.7, "CCSD(T)": 12.9, "ωB97M-V in C-PCM": -1.6}, "energy_without_thermal_terms_by_ωB97M-V_kJ_per_mol": -82.6, "centre": "Si2", "centre's_charge": 1.75, "centre's_neighbours": [{"atoms": "Si2–H5", "group": "H, which leaves", "length_ang": 1.489, "bond_order": 0.79, "charge": -0.3}, {"atoms": "Si2–F1", "group": "F", "length_ang": 1.7, "bond_order": 0.5, "charge": -0.66, "hydrogen_bonds_accepted": 0, "angle_from_the_leaving_atom": 92}, {"atoms": "Si2–F3", "group": "F", "length_ang": 1.705, "bond_order": 0.5, "charge": -0.61, "hydrogen_bonds_accepted": 1, "angle_from_the_leaving_atom": 169}, {"atoms": "Si2–F4", "group": "F", "length_ang": 1.742, "bond_order": 0.46, "charge": -0.62, "hydrogen_bonds_accepted": 1, "angle_from_the_leaving_atom": 90}, {"atoms": "Si2–F6", "group": "F", "length_ang": 1.681, "bond_order": 0.53, "charge": -0.65, "hydrogen_bonds_accepted": 0, "angle_from_the_leaving_atom": 98}, {"atoms": "Si2–O9", "group": "OH₂", "length_ang": 2.037, "bond_order": 0.32, "charge": -0.7, "hydrogen_bonds_accepted": 0, "angle_from_the_leaving_atom": 86}]}, {"point": "saddle 4", "what": "Between the two ends of its descents, Si2–O9 breaks.", "unstable_mode_per_cm": "76i", "that_mode_mostly_changes": ["Si2–O9"], "free_energy_at_25_C_kJ_per_mol": {"ωB97M-V": 1.0, "PBE0-D3(BJ)": 5.9, "r²SCAN-D4": -3.4, "LC-ωPBE-D3(BJ)": 8.6, "CCSD(T)": 9.9, "ωB97M-V in C-PCM": -1.2}, "energy_without_thermal_terms_by_ωB97M-V_kJ_per_mol": -69.8, "centre": "Si2", "centre's_charge": 1.79, "centre's_neighbours": [{"atoms": "Si2–H5", "group": "H, which leaves", "length_ang": 1.472, "bond_order": 0.82, "charge": -0.26}, {"atoms": "Si2–F1", "group": "F", "length_ang": 1.73, "bond_order": 0.48, "charge": -0.62, "hydrogen_bonds_accepted": 1, "angle_from_the_leaving_atom": 89}, {"atoms": "Si2–F3", "group": "F", "length_ang": 1.642, "bond_order": 0.58, "charge": -0.62, "hydrogen_bonds_accepted": 0, "angle_from_the_leaving_atom": 111}, {"atoms": "Si2–F4", "group": "F", "length_ang": 1.693, "bond_order": 0.52, "charge": -0.65, "hydrogen_bonds_accepted": 0, "angle_from_the_leaving_atom": 90}, {"atoms": "Si2–F7", "group": "F", "length_ang": 1.664, "bond_order": 0.56, "charge": -0.59, "hydrogen_bonds_accepted": 1, "angle_from_the_leaving_atom": 145}, {"atoms": "Si2–O9", "group": "OH₂", "length_ang": 2.848, "bond_order": 0.08, "charge": -0.8, "hydrogen_bonds_accepted": 0, "angle_from_the_leaving_atom": 70}], "other_imaginary_modes_counted_as_real_per_cm": ["9i"]}, "intermediate 1", "saddle 1", "intermediate 2", "saddle 2", "the products' complex"], "barrier_at_25_C_kJ_per_mol": {"ωB97M-V": 39.4, "PBE0-D3(BJ)": 38.9, "r²SCAN-D4": 32.8, "LC-ωPBE-D3(BJ)": 42.7, "CCSD(T)": 45.5, "ωB97M-V in C-PCM": 39.6}}, "other_minima": [{"point": "intermediate 5", "what": "an adduct", "molecules": "SiH₂OF₃⁻ + 2 HF + 2 H₂O", "free_energy_at_25_C_kJ_per_mol": {"ωB97M-V": 7.2, "PBE0-D3(BJ)": 3.4, "r²SCAN-D4": -1.7, "LC-ωPBE-D3(BJ)": 6.6, "CCSD(T)": 17.3, "ωB97M-V in C-PCM": -0.2}, "energy_without_thermal_terms_by_ωB97M-V_kJ_per_mol": -58.6, "centre": "Si2", "centre's_charge": 1.78, "centre's_neighbours": [{"atoms": "Si2–H5", "group": "H, which leaves", "length_ang": 1.477, "bond_order": 0.82, "charge": -0.26}, {"atoms": "Si2–F1", "group": "F", "length_ang": 1.715, "bond_order": 0.49, "charge": -0.67, "hydrogen_bonds_accepted": 0, "angle_from_the_leaving_atom": 90}, {"atoms": "Si2–F3", "group": "F", "length_ang": 1.649, "bond_order": 0.58, "charge": -0.61, "hydrogen_bonds_accepted": 0, "angle_from_the_leaving_atom": 120}, {"atoms": "Si2–F4", "group": "F", "length_ang": 1.709, "bond_order": 0.49, "charge": -0.67, "hydrogen_bonds_accepted": 0, "angle_from_the_leaving_atom": 90}, {"atoms": "Si2–O10", "group": "OH", "length_ang": 1.69, "bond_order": 0.65, "charge": -0.83, "hydrogen_bonds_accepted": 1, "angle_from_the_leaving_atom": 124}], "imaginary_modes_counted_as_real_per_cm": ["12i"]}], "net_reaction": {"about": "That bond's reaction with the neutral reagent, between separate molecules in the continuum with no explicit water, each at 1 mol/L but for water, which is pure. Against eight measured equilibria, ωB97M-V's net reactions are 28 kJ/mol (109%) too favourable for the four in which HF replaces a borate's OH, and 6 (47%) off on average for the rest. Against the NBS tables (Wagman et al., J. Phys. Chem. Ref. Data 11, Suppl. 2, 1982), ωB97M-V in SMD hydrates a lone HF 14 kJ/mol (43%) too weakly, and a water 4 kJ/mol (16%) too strongly, which by itself makes the side with HF too high.", "smiles": "F + F[SiH](F)F >> F[Si](F)(F)F + [H][H]", "free_energy_at_25_C_kJ_per_mol": {"ωB97M-V": -96.7, "PBE0-D3(BJ)": -89.9, "r²SCAN-D4": -107.9, "LC-ωPBE-D3(BJ)": -90.4, "CCSD(T)": -99.8, "ωB97M-V in C-PCM": -102.1}, "energy_without_thermal_terms_by_ωB97M-V_kJ_per_mol": -92.7}, "other_saddles_or_held_points": {"about": "These are the structures' own B3LYP-D4 energies, with no thermal terms, above the reactants' complex. None is on the paths above.", "list": [{"between": ["intermediate 5", "intermediate 3"], "is_a_saddle": true, "energy_kJ_per_mol": -39.2, "changing_bonds_ang": ["F–H 1.12", "F–H 1.17", "O–H 1.17", "O–H 1.24"]}, {"between": ["intermediate 5", "intermediate 4"], "is_a_saddle": true, "energy_kJ_per_mol": -20.0, "changing_bonds_ang": ["Si–F 2.25", "F–H 1.13", "F–H 1.07", "O–H 1.23", "O–H 1.30"]}, {"between": ["intermediate 3", "intermediate 1"], "is_a_saddle": true, "energy_kJ_per_mol": -8.1, "changing_bonds_ang": ["Si–F 2.76", "Si–O 2.59"]}, {"between": ["the products' complex", "intermediate 4"], "is_a_saddle": true, "energy_kJ_per_mol": -2.9, "changing_bonds_ang": ["Si–H 1.80", "H–H 0.87", "F–H 1.37", "F–H 1.56", "O–H 1.03", "O–H 1.55"]}]}, "starts_in_the_search": 8346, "doubts": ["Some of these results are doubtful; see the notes after them."], "series": ["Si–H, with F or SiH₃ on the centre, in which what changes is the number of SiH₃ groups on the centre", "Si–H, with F or GeH₃ on the centre, in which what changes is the number of GeH₃ groups on the centre", "Si–H, with H or F on the centre, in which what changes is the number of F groups on the centre", "Si–H, with OH or F on the centre, in which what changes is the number of F groups on the centre", "SiF₃–H with each etchant"], "structures_ang": {"the separate cluster": ["F 0.373 0.814 1.287", "Si -0.049 0.029 -0.030", "F 1.242 -0.058 -0.954", "F -0.407 -1.457 0.408", "H -1.159 0.673 -0.711"], "the reactants' complex": ["F 0.048 -1.860 2.286", "Si 0.273 -2.447 0.827", "F -1.134 -2.925 0.261", "F 0.814 -1.281 -0.105", "H 1.214 -3.555 0.862", "F -1.886 0.038 0.725", "F -1.879 0.067 -1.558", "O 0.464 0.922 -2.501", "O 0.047 1.458 1.868", "O 1.770 2.048 -0.275", "H -1.883 0.048 -0.422", "H 0.272 1.593 -3.173", "H -0.421 0.616 -2.184", "H 0.482 0.863 2.497", "H -0.676 0.916 1.466", "H 1.314 1.663 -1.057", "H 1.180 1.838 0.483"], "held point 1": ["F -1.564 -1.888 3.008", "Si -0.422 -1.323 2.049", "F 0.262 -2.594 1.382", "F -1.170 -0.523 0.897", "H 0.516 -0.501 2.790", "F 2.073 -0.091 0.319", "F 1.239 2.005 0.670", "O -1.024 2.471 -0.667", "O -1.114 0.362 -2.534", "O 0.974 -1.350 -1.748", "H 1.654 0.972 0.498", "H -0.202 2.312 -0.144", "H -1.746 2.380 -0.028", "H 1.396 -0.903 -0.973", "H -1.095 1.092 -1.876", "H 0.617 -2.177 -1.392", "H -0.394 -0.245 -2.252"], "intermediate 1": ["F 1.117 1.958 0.286", "Si 2.111 0.718 0.724", "F 1.319 -0.649 1.159", "F 2.098 1.263 2.329", "H 3.577 0.817 0.664", "F -1.064 -2.472 -0.731", "F 2.101 0.172 -0.921", "O -2.264 -0.783 1.127", "O -0.277 -0.581 -1.982", "O -1.590 1.316 -0.558", "H 0.644 -0.382 -1.697", "H -1.762 -0.783 1.957", "H -1.847 -1.482 0.581", "H -0.806 0.164 -1.582", "H -0.699 -1.677 -1.290", "H -0.796 1.743 -0.191", "H -1.860 0.658 0.127"], "saddle 1": ["F -2.700 1.900 0.183", "Si -1.423 1.333 1.144", "F -0.140 0.497 1.947", "F -1.076 2.800 1.842", "H -2.378 0.745 2.107", "F -0.409 1.467 -0.179", "F -1.830 -0.676 0.176", "O -0.735 -1.233 -1.851", "O 1.872 -1.117 -1.541", "O 2.301 0.062 0.864", "H 0.268 -1.195 -1.747", "H 1.420 0.234 1.268", "H -0.951 -2.146 -2.101", "H -1.326 -0.927 -0.735", "H 2.286 -0.544 -2.205", "H 2.062 -0.684 -0.667", "H 2.759 -0.515 1.494"], "intermediate 2": ["F -0.177 2.321 2.233", "Si 0.140 1.915 0.599", "F -0.814 3.215 0.031", "F 0.411 1.378 -1.052", "H 1.408 2.714 0.570", "F 1.063 0.490 1.165", "F -1.276 0.910 0.612", "O -1.778 -1.693 0.410", "O 1.153 -0.935 -2.131", "O 0.764 -1.829 0.225", "H -0.257 -1.928 0.314", "H -1.725 -0.715 0.530", "H -2.163 -2.039 1.231", "H 0.867 -0.031 -1.851", "H 0.504 -1.222 -2.793", "H 0.934 -1.615 -0.770", "H 0.947 -0.936 0.676"], "saddle 2": ["F 0.609 1.871 2.467", "Si 0.000 1.634 0.914", "F -1.117 0.503 1.538", "F -0.492 1.199 -0.660", "H 1.145 0.395 0.881", "F 1.244 2.562 0.258", "F -1.078 2.900 1.005", "O 0.976 -1.616 -0.142", "O 0.507 -0.494 -2.554", "O -1.513 -2.075 0.756", "H -2.181 -2.152 0.057", "H 0.890 -1.353 -1.098", "H 1.040 -0.423 0.452", "H 1.285 -0.141 -3.013", "H 0.161 0.254 -2.023", "H -1.543 -1.135 1.037", "H 0.067 -1.929 0.125"], "the products' complex": ["F 1.577 -0.282 2.038", "Si 0.886 0.736 0.884", "F 0.093 1.689 -0.308", "F 2.039 1.928 1.130", "H -0.426 -1.346 3.778", "F -0.170 1.359 2.044", "F 1.758 -0.027 -0.337", "O -0.843 -1.418 -1.845", "O -0.441 -0.613 0.591", "O -0.055 0.956 -2.912", "H 0.021 1.328 -2.005", "H -0.571 -0.621 -2.369", "H -0.224 -2.120 -2.101", "H -1.311 -0.396 0.961", "H -0.587 -0.942 -0.361", "H -0.757 1.469 -3.339", "H -0.988 -1.700 4.150"], "held point 2": ["F -2.116 -0.515 -2.950", "Si -1.701 0.075 -1.528", "F -1.771 1.657 -1.672", "F -2.851 -0.365 -0.520", "H -0.390 -0.402 -1.133", "F 2.526 -0.443 -0.774", "F 1.626 -2.152 0.443", "O 1.426 1.915 -0.214", "O -0.730 1.294 1.458", "O -0.494 -1.467 1.893", "H 2.076 -1.298 -0.170", "H 2.114 2.443 0.217", "H 1.861 1.053 -0.426", "H -0.636 0.331 1.636", "H 0.053 1.524 0.909", "H 0.273 -1.751 1.337", "H -1.265 -1.898 1.494"], "intermediate 3": ["F 1.627 1.960 -1.586", "Si -0.059 2.081 -1.747", "F -1.753 2.090 -1.837", "F 0.046 1.708 -3.342", "H -0.035 3.489 -1.318", "F -1.914 -1.896 1.802", "F -2.220 -0.311 0.147", "O 1.768 -0.479 0.364", "O -0.187 0.742 -0.667", "O 0.753 -2.309 2.062", "H -2.057 -1.175 1.051", "H 1.424 -1.160 1.005", "H 2.331 0.114 0.886", "H 0.640 0.267 -0.247", "H -1.087 0.314 -0.340", "H -0.224 -2.221 1.988", "H 0.947 -3.216 1.779"], "saddle 3": ["F 0.758 1.789 -0.624", "Si -0.857 1.587 -0.403", "F -1.232 2.859 0.555", "F -1.175 2.317 -1.877", "H -2.048 0.736 -0.504", "F 2.038 -1.131 -1.198", "F -0.153 -0.638 -1.667", "O -0.381 0.501 1.074", "O -1.257 -1.908 0.402", "O 2.155 -0.121 1.287", "H 2.228 -0.549 0.400", "H 0.997 -0.885 -1.440", "H 0.605 0.325 1.229", "H -2.217 -2.021 0.331", "H -0.958 -1.622 -0.494", "H -0.802 -0.406 1.000", "H 2.300 -0.833 1.929"], "intermediate 4": ["F -0.560 0.021 -3.041", "Si 0.436 -0.418 -1.735", "F -0.102 0.969 -0.903", "F 1.291 -0.880 -0.289", "H 0.687 -1.767 -2.316", "F 1.791 0.355 -2.362", "F -1.714 -0.792 1.685", "O 0.576 2.407 1.314", "O -1.221 -1.261 -0.902", "O 0.526 -0.163 2.152", "H -0.721 -0.499 1.951", "H -0.175 2.964 1.571", "H 0.325 2.024 0.447", "H -1.214 -2.229 -0.987", "H -1.426 -1.072 0.050", "H 0.557 0.825 2.050", "H 0.946 -0.483 1.316"], "saddle 4": ["F -0.001 -1.582 -0.454", "Si -0.253 -1.536 1.256", "F -1.452 -2.655 1.200", "F -0.368 -1.289 2.927", "H 1.058 -2.182 1.430", "F 1.960 1.734 -1.121", "F -1.041 -0.088 1.031", "O -2.068 1.590 -0.946", "O 1.784 0.453 1.353", "O 0.138 0.534 -2.113", "H 1.170 1.232 -1.574", "H 2.570 -0.106 1.437", "H -1.896 1.007 -0.181", "H -2.918 1.290 -1.305", "H 1.901 0.913 0.497", "H 0.114 -0.307 -1.603", "H -0.698 0.992 -1.833"], "intermediate 5": ["F -2.243 1.673 1.362", "Si -2.574 0.884 -0.125", "F -2.690 2.350 -0.871", "F -2.884 0.101 -1.612", "H -3.782 0.270 0.463", "F 0.016 -1.254 -1.676", "F 3.111 -0.247 0.846", "O 0.719 0.668 1.840", "O 2.591 -1.578 -1.102", "O -1.039 0.180 -0.104", "H 2.736 -2.522 -0.931", "H 1.629 -1.488 -1.321", "H 1.603 0.387 1.519", "H -0.477 -0.618 -0.996", "H 2.895 -0.822 0.029", "H 0.807 1.614 2.030", "H -0.418 0.401 0.649"]}, "notes_on_the_results": {"doubts": ["The highest point of the climb is the reactants' complex, and no saddle, so the barrier is only a rough one."]}, "run_times": ["search by a learned potential (OrbMol-v2) plus a model of solvation, 2 runs (12 to 17 atoms): 333 to 1,282 s each on 16 vCPUs (AMD EPYC).", "convergence of saddles, with the descents to their ends, by B3LYP-D4 in C-PCM water, in PySCF, 9 runs (17 atoms): 177 to 475 s each on 8 vCPUs (AMD EPYC, Intel Xeon).", "relaxation of the lowest candidates by B3LYP-D4 in C-PCM water, in PySCF, 8 runs (17 atoms): 22 to 266 s each on 8 vCPUs (AMD EPYC, Intel Xeon).", "vibrations by B3LYP-D4 in C-PCM water, in PySCF, 13 runs (17 atoms): 177 to 269 s each on 16 vCPUs (AMD EPYC, Intel Xeon).", "search by a learned potential (OrbMol-v2) plus a model of solvation, 4 runs (2 to 5 atoms): 11 to 22 s each on 4 vCPUs (AMD EPYC, Intel Xeon).", "relaxation of the lowest candidates by B3LYP-D4 in C-PCM water, in PySCF, 5 runs (2 to 12 atoms): 12 to 105 s each on 4 vCPUs (AMD EPYC, Intel Xeon).", "vibrations by B3LYP-D4 in C-PCM water, in PySCF, 5 runs (2 to 12 atoms): 4 to 189 s each on 4 vCPUs (AMD EPYC).", "def2-TZVPD single points in PySCF, in four functionals in SMD water, and in ωB97M-V also in C-PCM and a vacuum, 18 runs (2 to 17 atoms): 5 to 331 s each on 4 vCPUs (AMD EPYC, Intel Xeon)."]}